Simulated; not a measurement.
{"formula": "NaPuW2O8", "space_group": "I-4", "property": "effective masses", "method": {"name": "r²SCAN without spin–orbit coupling or phonons, as the bare bands' conductivity masses, averaged over each edge's carriers at 300 K", "program": "The DFT code and BoltzTraP2 26.3.1"}, "notes": ["A carrier's mass is the harmonic mean over directions.", "The distance to the next band is the least at one k-point, among the states within 0.1 eV of the edge.", "The masses are averaged over magnetic domains.", "A density-of-states mass is that of one band with both spins which would hold as many carriers.", "The moments are held in their order, which a real crystal may have lost at 300 K. Another order, even of nearly the same energy, can halve or double a heavy mass.", "Values are capped at 50 mₑ. A heavier mass is only rough, and the interpolation's noise can make it far too light.", "In reality an actinide's 5f bands are much changed by spin–orbit coupling and by correlation, which are left out, so the figures for any edge that is made of them are only a rough guide.", "Coordinates of k are in the reciprocal axes of the conventional cell.", "The remaining notes are on the crystal's structure and ground state.", "A partly filled 5f shell has several states in r²SCAN, and a calculation can end in one that is up to 0.1 eV per atom above the lowest, with another gap and another ranking of the magnetic orders.", "r²SCAN puts the filled 5f levels of plutonium too high and the empty ones too low, so the real gap may be much wider than r²SCAN's, as it was by 1.5 to 2 eV in our tests of three dioxides.", "The ground state's two gaps alone don't show whether spin–orbit coupling has inverted the bands.", "With spin–orbit coupling a gap in r²SCAN is usually too narrow, unless the bands are inverted, so it needn't be nearer the real one than the gap without.", "r²SCAN can choose the wrong magnetic order, or give one to a crystal that really has none."], "caution": "Some of these results are doubtful; see the notes after them.", "structure": {"cell": {"a": 5.297, "c": 11.384}, "sites": [["Na", "2a", 0, 0, 0], ["Pu", "2c", 0, 0.5, 0.25], ["W", "2b", 0, 0, 0.5], ["W", "2d", 0, 0.5, 0.75], ["O", "8g", 0.1477, 0.2369, 0.4115], ["O", "8g", 0.1571, 0.7384, 0.8342]], "relaxed_in": "r²SCAN", "starting_structure": "a calculated one from the Open Quantum Materials Database"}, "values": {"electron_mass_mₑ": 21, "electron_masses_by_direction_mₑ": {"in the ab plane": 14, "along c": "over 50"}, "electron_density_of_states_mass_mₑ": 14, "effective_density_of_conduction_states_at_300_K_per_cm3": 1.2e+21, "conduction_bottom_at": "near k = (0.05, 0.38, 0)", "distance_to_the_next_conduction_band_of_its_spin_eV": 0.01, "distance_to_the_conduction_bottom_of_the_other_spin_eV": 0.75, "hole_mass_mₑ": 43, "hole_masses_by_direction_mₑ": {"in the ab plane": 30, "along c": "over 50"}, "hole_density_of_states_mass_mₑ": 18, "effective_density_of_valence_states_at_300_K_per_cm3": 1.9e+21, "valence_top_at": "near k = (0.05, 0.38, 0)", "distance_to_the_next_valence_band_of_its_spin_eV": 0.29, "distance_to_the_valence_top_of_the_other_spin_eV": 2.99}, "ground_state": {"method": "r²SCAN", "program": "dft", "energy_above_hull_meV_per_atom": 0, "magnetic_order": "ferromagnetic", "kind_of_order_is_decided_in_this_method": false}, "notes_on_the_results": {"notes": ["Spin–orbit coupling, which is left out, takes much of r²SCAN's gap, so the real masses may be far from these, and even several times lighter.", "Electrons, whose edge lies at a point near k = (0.05, 0.38, 0): 14.5 mₑ in the ab plane and 160 along c, with a harmonic mean of 20.8. Their density-of-states mass, that of one band with both spins which would hold as many carriers as all their valleys do, is 13.5 mₑ. At the edge's own wavevector, the next band of its spin lies 0.15 eV higher. Among the states within 0.1 eV of the edge, that vertical distance falls to about 0.01 eV. The other spin's edge lies about 0.75 eV higher.", "Holes, whose edge lies at a point near k = (0.05, 0.38, 0): 30.1 mₑ in the ab plane and 250 along c, with a harmonic mean of 42.7. Their density-of-states mass, that of one band with both spins which would hold as many carriers as all their valleys do, is 17.7 mₑ. At the edge's own wavevector, the next band of its spin lies 0.38 eV lower. Among the states within 0.1 eV of the edge, that vertical distance falls to about 0.29 eV. The other spin's edge lies about 2.99 eV lower.", "HSE06 puts the conduction bottom at zone-boundary point k = (0, 0, 1), so the electrons' masses may differ from these.", "HSE06 puts the valence top near k = (0.13, 0.4, 0), so the holes' masses may differ from these.", "The gap of these bands, 0.85 eV, is well under HSE06's, 3.05, so their edges may be other states than the real ones, or have other shapes.", "The remaining notes are on the crystal's structure and ground state.", "The ground state's moments on plutonium are the spins alone, without the orbital moments that spin–orbit coupling brings. The real moments on plutonium, and their order, may be quite different, or they may vanish.", "The magnetic order is undecided, since the lowest states are too close to rank with confidence.", "A distortion to a lower symmetry strains the crystal by up to 0.3% and shifts atoms by up to 0.02 Å, which is averaged out in the structure that is given."], "on_the_method": {"known_error": "We have no test on magnets or on bands as narrow as its electrons' and holes', whose masses depend strongly on the functional, and whose real carriers often hop as small polarons."}}, "run_times": {"this_property": ["r²SCAN single point with band energies, 6 runs (12 atoms, 245 k-points, spin-polarised): from 52 s (bands at 5 k-points) to 2.4 min (bands at 320 k-points) on 16 vCPUs, summing to 7.7 min.", "BoltzTraP2, band interpolation and Boltzmann transport (12 atoms, 5 bands, 285 irreducible k-points): 5 s on 4 vCPUs (AMD EPYC).", "Together these used 2.0 vCPU-hours."]}}